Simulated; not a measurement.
{"formula": "Pb2MgIrO6", "space_group": "P2_1/c", "property": "band gap", "method": {"name": "HSE06, without phonons or spin–orbit coupling", "program": "dft", "known_error": "In our one test on a magnet of a 4d or 5d metal HSE06's gap was about 2 eV wider than the measured one, and in 44 magnetic insulators of 3d metals it missed by 0.7 eV on average."}, "notes": ["Spin–orbit coupling, which is left out, may narrow or close this gap.", "In our tests on 186 insulators with lead, it took 0.3 eV off the gap in the median, and up to 1.4.", "HSE06 with spin–orbit coupling isn't set up here for magnets.", "Coordinates of k are in the reciprocal axes of the conventional cell.", "The remaining notes are on the crystal's structure and ground state.", "Without a U, r²SCAN can turn an insulating oxide or halide with moments into a metal.", "The magnetic orders were compared without spin–orbit coupling, which is strong on Ir, and can change which is lowest.", "r²SCAN can give a metal moments that are too large, or that the real one lacks, and can choose the wrong order."], "caution": "Some of these results are doubtful; see the notes after them.", "values": {"band_gap_eV": 0.52, "gap_type": "indirect", "valence_top_at": "zone-boundary point k = (0.5, 0.5, −1)", "conduction_bottom_at": "zone-boundary point k = (0, 0, 0.5)", "least_direct_gap_eV": 1.17, "least_direct_gap_at": "zone-boundary point k = (0, 0, 0.5)", "band_gap_with_spin_orbit_eV": null}, "structure": {"cell": {"a": 5.665, "b": 5.614, "c": 9.72, "beta": 126.19}, "sites": [["Pb", "4e", 0.2386, 0.0084, 0.7507], ["Mg", "2a", 0, 0, 0], ["Ir", "2d", 0.5, 0, 0.5], ["O", "4e", 0.2144, 0.2352, 0.4601], ["O", "4e", 0.2284, 0.7505, 0.4596], ["O", "4e", 0.3284, 0.0049, 0.2604]], "relaxed_in": "r²SCAN", "starting_structure": "a calculated one from the Alexandria database"}, "ground_state": {"method": "r²SCAN", "program": "dft", "energy_above_hull_meV_per_atom": 45, "band_gap_eV": 0.0, "band_gap_with_spin_orbit_eV": 0.0, "magnetic_order": "antiferromagnetic"}, "notes_on_the_results": {"notes": ["HSE06 can hold up moments and open a false gap in a compound of a 4d or 5d metal that is really a metal, as many ruthenates and molybdates are.", "The structure was relaxed as a metal's, since r²SCAN leaves it no gap.", "The remaining notes are on the crystal's structure and ground state.", "Spin–orbit coupling takes the ground state's density of states at the Fermi level from 0.06 to 0.11 per eV per atom."]}, "run_times": {"this_property": ["HSE06 single point with band energies, 2 runs (20 atoms, 75 k-points, bands at 7 k-points, spin-polarised): 3.0 to 3.2 min each on 16 vCPUs (Intel Xeon).", "PBEsol+U single point, 6 runs (20 atoms, 12 k-points, spin-polarised): 8 to 18 s each on 4 vCPUs (Intel Xeon), summing to 85 s.", "PBEsol+U search for the lowest filling of the orbitals (20 atoms, 12 k-points, spin-polarised, light settings): 97 s on 4 vCPUs (Intel Xeon).", "Together these used 1.9 vCPU-hours."]}}